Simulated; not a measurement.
{"film": "amorphous In–Zn oxide (In:Zn = 5:1)", "defect": "one added F", "series": "Added F atoms in amorphous In–Zn oxide (In:Zn = 5:1), from site to site", "method": "Plane-wave PAW DFT in our DFT code, at the one k-point (¼, ¼, ¼) and at the film's own fixed lattice. r²SCAN found the structures, with the middle of a smooth cutoff at 330 eV in the searches and then at 540 eV. HSE06, DD-PBE0 and HISS are single points at those structures, at 510 eV. DD-PBE0 has 1/ε∞ = 0.244 of exact exchange, by the film's calculated ε∞, and HISS is a double range-separated hybrid. An even number of electrons was relaxed without spin, and then tested for a lower magnetic state in r²SCAN, but not in the hybrids. \"HSE06, relaxed\" is no single point, but has each structure converged again in HSE06. At each charge DFT relaxed starting structures about the site. Where a first round of those gave a form of the wanted sort, with an even number of electrons, a learned potential proposed more. The lowest form of that sort was taken, which needn't be the lowest in the cell. Where hops were searched, it then settled, step by step, into any lower minimum that it reaches with its charge kept, either over less than 0.2 eV or, if that minimum is no hop away, by a way no higher than its lowest hop. The film wasn't annealed about it. Only the ion F⁻ was searched, between the film's atoms or in the place of an O that it pushes out. The first starts lay within about 3.5 Å of the chosen O, and were followed wherever they relaxed to. A formation energy has the Fermi level at the same method's conduction edge, counts F from ½F₂ at rest, and has Kumagai and Oba's correction for a charge's images. The edges are from a 2×2×2 mesh through Γ. Electrons that spread over more than a quarter of the atoms are the band's, and give no value. Atoms' charges and spins, lengths and harmonic wavenumbers are r²SCAN's, the last with all but the defect's own atoms held. A free energy adds the ideal gases, those atoms' modes and an O₂'s spin states, less the chosen O's three modes for each O of the film that those atoms include or replace, and no other change in the film's vibrations or edges. To see whether the glass itself had relaxed, each of r²SCAN's forms was undone and relaxed, which can miss a gain. A form one hop away wasn't, and may include one. It's the end of a hop that was recorded, and others may end lower. In, Ga and Zn count as bonded to O, F or N within 2.65, 2.35 and 2.5 Å, and to Cl within 0.35 more. Two anions are bonded within 2.1 Å, or 2.3 with Cl. A metal's count of O leaves out an added O₂. Its bond to O is broken or made if it passes that length by 0.15 Å on both sides. Coordinates are in Å from the middle of the defect's anions, or from the O that has most of a lone hole, as are a form's distances to the chosen site and to other forms. The film's change leaves out any atom that is added or taken out, with its bonds.", "film's_making": "The film is modelled by 7 cubic, periodic and stoichiometric cells of 174 atoms, with no surface and no hydrogen of their own. A learned potential cooled each from a melt, at 30 K/ps from 1,900 to 700 K, at no pressure. Most compositions were cooled more slowly, but those like this one then tend to crystallise. 1 more of this film's cells was dropped for beginning to crystallise. r²SCAN relaxed the cells to zero pressure, though a cube keeps a shear stress of about 1 GPa, and aged them: it put a vacancy (neutral, and +2) or a proton at each O, or a hydride beside each metal atom, relaxed, undid that and relaxed again, and kept any form that was over 0.04 eV lower with no O–O or metal–metal bond. A wider search can still find lower ones. A sputtered or ALD film isn't made so, and its structure may differ.", "known_errors": "At 30 sites of ten such defects in three compositions, r²SCAN's search was repeated with up to twice the starts and other random shakes. Of their 55 forms, 51 kept their energy within 0.05 eV. The other four differed by 0.3 to 0.5 eV (20 to 35% of r²SCAN's mean gap), two each way, so a search can miss a lower form. In cells four times as large, relaxed again in r²SCAN at the lower cutoff and with no new search, 55 formation energies moved by 0.13 eV, and 39 levels by 0.12 (root mean squares; both about 9% of that gap). Those of charged added O, of two holes and of two trapped electrons moved by up to 0.5. At the same structures, 16 r²SCAN levels differed in VASP by 0.04 eV, and 47 formation energies by 0.08 (root mean squares; 3 and 6% of that gap).", "lab_check": "No energy or level of this defect in an amorphous film was compared with a measurement, so those and their trends with composition are unchecked. In crystals, the enthalpies of making ZnF₂ and GaF₃ from their metals' oxides and F₂, with O₂ given off, were compared with measured ones, at 298 K and with r²SCAN's harmonic modes. HSE06's were 2.5% off (0.05 eV for each F; a root mean square), within our bar of 0.2 eV, r²SCAN's and DD-PBE0's 3%, and HISS's 6%. HSE06's gap of amorphous InGaZnO₄ is 21% under measured ones, and DD-PBE0's and HISS's are 8 to 9% over.", "cell": {"atoms": "In60 Zn12 O102", "side_Å": 13.25, "film's_density_g/cm³": 6.63}, "site": "cell 4, site 76, an O that was chosen at random, apart from its cell's others", "cell's_gap_eV": {"r²SCAN": 0.75, "HSE06": 1.75, "DD-PBE0": 2.38, "HISS": 2.64, "HSE06, relaxed": 1.83}, "calculated_static_permittivity_in_the_correction": 15.4, "charges": [{"charge": "−1", "starting_structures": "45", "it_is": "a fluoride ion", "its_anions": [{"atom": "F", "its_metals_(and_how_many_O_each_has)": "In at 2.21 Å (5 O), In at 2.32 Å (5 O), In at 2.36 Å (5 O)", "Bader_charge_e": -0.82}], "from_the_chosen_site_Å": 3.22, "film's_change": {"furthest_move": "O by 2.29 Å", "move_over_0.5_Å": "2 O", "bonds_broken": "2 In–O", "bonds_made": "2 In–O"}, "atoms_within_3.5_Å_xyz": "F 0.00 0.00 0.00; In -1.36 1.01 -1.43; In 1.28 -1.23 1.49; In -1.95 -0.10 1.33; O 0.47 1.69 -2.10; O -0.37 -2.53 1.07; O -0.42 -0.43 2.73; O -2.06 1.83 0.47; O 2.76 -0.48 0.18; In 2.28 0.98 -1.32; O -2.76 -0.55 -0.63; O -1.24 -0.49 -2.97; Zn -2.03 -2.29 -1.24; O -0.20 -2.99 -1.68; O 2.37 -1.05 -2.33", "its_own_atoms'_wavenumbers_cm⁻¹": [360, 245, 156], "formation_energy_eV": {"r²SCAN": -3.04, "HSE06": -2.96, "DD-PBE0": -3.24, "HISS": -3.63, "HSE06, relaxed": -2.99}, "of_which_the_images'_correction_in_r²SCAN_eV": 0.05, "to_add_for_a_free_energy_eV": {"against": "1 bar of F₂", "100 °C": 0.31}}], "note_on_the_runs": "A run of rough relaxations has up to four, with the time of all and the steps of the longest.", "run_times": ["rough r²SCAN relaxations of a search, in our DFT code, 13 runs (174 to 175 atoms): 106 to 820 s each on 4 vCPUs (AMD EPYC, Intel Xeon).", "relaxations with a learned potential, and not DFT (175 atoms): 10 s on one shared H100.", "r²SCAN relaxation and single point, in our DFT code (175 atoms): 289 s on 8 vCPUs (AMD EPYC 9755).", "single points in HSE06, DD-PBE0, HISS, with the search for lower states, in our DFT code (175 atoms): 54 s on one H100.", "HSE06 relaxation and single point, in our DFT code (175 atoms): 23 s on one H100.", "r²SCAN force constants by finite differences, in our DFT code, 2 runs (174 to 175 atoms): 222 to 398 s each on 8 vCPUs (AMD EPYC, Intel Xeon).", "the molecule F₂ in each method, with its modes, in our DFT code (2 atoms): 262 s on 8 vCPUs (AMD EPYC 9755).", "rough r²SCAN relaxations of a search, in our DFT code (174 atoms): 12 s on one H200.", "r²SCAN relaxation and single point, in our DFT code (174 atoms): 16 s on one H200.", "single points in HSE06, DD-PBE0, HISS, with the search for lower states, in our DFT code (174 atoms): 54 s on one H200.", "HSE06 relaxation and single point, in our DFT code (174 atoms): 27 s on one H200.", "single points in r²SCAN, HSE06, DD-PBE0, HISS, with the search for lower states, in our DFT code (174 atoms): 130 s on one H200.", "single points in HSE06, with the search for lower states, in our DFT code (174 atoms): 44 s on one H200."]}